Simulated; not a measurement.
{"step": "Ge• + H₂ → Ge–H + H", "site": "a dangling bond on Ge, backed by three Ge", "place": "1.0 Å into the Ge from interface 1, Ge(111) under GeO₂", "stack": "GeO₂ on Ge(111)", "series": ["the step X• + H₂ → X–H + H (X is the site's own atom), at the dangling bonds in a stack of GeO₂ on Ge(111)"], "model": "The clean cell has 187 atoms and is 12.0 × 10.6 Å in the plane. It repeats 16 Å of Ge and 12 Å of amorphous GeO₂, with no vacuum. In the plane the Ge has r²SCAN's lattice constant (a = 5.677 Å). The film is one small, fully bonded network of about 3.7 g/cm³, which stands in for the glass. The channel's atoms with one, two and three bonds to O number 7, 0 and 1 at interface 1, and 7, 0 and 1 at interface 2. The cell is one of 48 networks that were annealed by switching bonds under a model of springs, with four H atoms on chosen sorts of site. The learned potential PET-MAD relaxed the lowest, and r²SCAN chose among eight for a low energy, a clean gap, a small field in the channel and a usual density. The cell was aged until 47 anneals and pushes with PET-MAD proposed nothing that r²SCAN put 0.01 eV lower. r²SCAN then relaxed its atoms and its period. A real interface has many local structures, and this is only one.", "method": "Plane-wave PAW DFT in our DFT code, with waves that fade out about a cutoff of 510 eV and end at 561, the one k-point (¼, ¼, ¼) and 0.01 eV of Gaussian smearing. A model of springs sketched routes for this step, with its possible partners and the sides from which they meet. A learned potential followed those, and proposed 3 routes. The meta-GGA r²SCAN took a single point at each one's top, and relaxed the ends of each, with all atoms free in a fixed lattice. It ran a climbing-image nudged elastic band of five inner images on 2 of them, and the one with about the lowest top is given, with a preference for the named bonds and for low ends. The screened hybrid HSE06 then relaxed that route's ends and band again. The values in the double range-separated hybrid HISS and the long-range corrected hybrid LC-ωPBE are single points on HSE06's structures. The values in r²SCAN+rVV10 and the GGA RPBE are single points on r²SCAN's structures. The periodic images of each stage's fitted dipole are removed by this study's own model of layered dielectrics. Every functional's start, top and end were solved with a search for lower electronic states. This is one step at one site of one model, and another mechanism can be lower. The energies have no vibrations, tunnelling or temperature.", "known_errors": "Against 10 measured activation energies of H₂'s reaction with dangling bonds and of the H's loss, with zero-point terms, HSE06 was 0.35 eV off on average (16% of their size). That missed our marks, but beat predicting no change between like cases. The others' mean misses were: HISS 0.36 eV (17%), r²SCAN 0.39 eV (18%). At the Si and Ge of a channel, its barriers counted from H₂ in the gas were on average 0.33 eV too low (21%), and its energies to free an H atom 0.48 eV too high (18%). Some of the measured barriers count from H₂ dissolved in the oxide, which could move that first error by 0.1 eV (6%) either way. Those are all in Si, SiGe, SiC or SiO₂, and no other material's, passivant's or step's energy was checked. In 162 cases drawn at random, a wider search from another seed found a top over 0.1 eV lower in r²SCAN for 11, by up to 1.05 eV (65% of its barrier). In 124 cases, VASP's r²SCAN barrier on the same structures differed by 0.01 eV on average (0.9%). A site alone was relaxed once from the clean stack's structure, with no search for lower forms. ", "notes": ["In HSE06 and r²SCAN the H that is given off ends bonded to Ge86, and not as a free atom.", "In HSE06 and r²SCAN an atom over 5 Å away moves by over 0.4 Å between the ends, so the energies may include a change in the stack itself.", "In r²SCAN another route's start, with the reactants placed otherwise, lies 0.26 eV under this one's, so the barrier from there is that much higher."], "conventions": "The reaction energy is the end's less the start's. Each is this route's own local minimum, with the reactants or the products side by side, and their lowest form can lie well under it. Atoms keep their numbers in the clean stack, but for added ones and the site's own H, which follow those, and z runs across the layers. Each near atom is given in one periodic image, so a bond may cross the cell's edge. An IAO charge is an atom's charge in our DFT code's intrinsic atomic orbitals.", "bonds_in_HSE06": {"broken": ["Ge86–Ge108", "H188–H189"], "formed": ["Ge86–H189", "Ge90–H188"]}, "barrier_eV": {"HSE06": 1.03, "HISS": 1.22, "LC-ωPBE": 1.37, "r²SCAN": 0.96, "r²SCAN+rVV10": 0.95, "RPBE": 0.89}, "reverse_barrier_eV": {"HSE06": 0.96, "HISS": 1.19, "LC-ωPBE": 1.62, "r²SCAN": 0.87, "r²SCAN+rVV10": 0.83, "RPBE": 0.73}, "reaction_energy_eV": {"HSE06": 0.07, "HISS": 0.03, "LC-ωPBE": -0.25, "r²SCAN": 0.09, "r²SCAN+rVV10": 0.12, "RPBE": 0.16}, "eV over the neutral dangling bond alone and H₂ in the gas": {"start": {"HSE06": 0.45, "HISS": 0.41, "LC-ωPBE": 0.45, "r²SCAN": 0.42, "r²SCAN+rVV10": 0.34, "RPBE": 0.72}, "top": {"HSE06": 1.48, "HISS": 1.63, "LC-ωPBE": 1.82, "r²SCAN": 1.38, "r²SCAN+rVV10": 1.29, "RPBE": 1.61}, "end": {"HSE06": 0.52, "HISS": 0.44, "LC-ωPBE": 0.2, "r²SCAN": 0.51, "r²SCAN+rVV10": 0.46, "RPBE": 0.88}}, "eV over the neutral passivated site alone and a free H atom": {"start": {"HSE06": -1.03, "HISS": -0.96, "LC-ωPBE": -0.79, "r²SCAN": -1.17, "r²SCAN+rVV10": -1.22, "RPBE": -1.09}, "top": {"HSE06": 0.0, "HISS": 0.26, "LC-ωPBE": 0.58, "r²SCAN": -0.21, "r²SCAN+rVV10": -0.27, "RPBE": -0.19}, "end": {"HSE06": -0.96, "HISS": -0.93, "LC-ωPBE": -1.04, "r²SCAN": -1.08, "r²SCAN+rVV10": -1.1, "RPBE": -0.92}}, "reaction_energy_between_the_separated_parts_eV": {"HSE06": 1.48, "HISS": 1.37, "LC-ωPBE": 1.24, "r²SCAN": 1.59, "r²SCAN+rVV10": 1.56, "RPBE": 1.81}, "agreement_of_the_functionals": {"spread_of_the_barrier": "0.48 eV, or 47% of HSE06's barrier", "all_give_the_reaction_energy_one_sign": false}, "paths": {"HSE06": {"distance_along_it_angstrom": [0.0, 1.09, 2.52, 3.51, 4.49, 5.56, 6.67], "uncorrected_energy_eV": [0.0, 0.0, 1.03, 0.58, 0.43, 0.13, 0.07], "lengths_angstrom": {"Ge86–Ge108": [2.51, 2.51, 2.5, 2.52, 2.85, 3.34, 3.57], "Ge86–H189": [3.03, 2.96, 1.79, 1.59, 1.56, 1.53, 1.53], "Ge90–H188": [2.76, 2.62, 1.65, 1.52, 1.52, 1.52, 1.52], "H188–H189": [0.75, 0.75, 1.22, 2.48, 3.08, 3.36, 3.48]}}, "r²SCAN": {"distance_along_it_angstrom": [0.0, 0.95, 1.67, 2.59, 3.92, 5.21, 6.62], "uncorrected_energy_eV": [0.0, 0.04, 0.1, 0.96, 0.5, 0.22, 0.09], "lengths_angstrom": {"Ge86–Ge108": [2.5, 2.51, 2.52, 2.5, 2.58, 3.21, 3.56], "Ge86–H189": [3.05, 2.8, 2.54, 1.77, 1.58, 1.54, 1.53], "Ge90–H188": [2.8, 2.53, 2.36, 1.65, 1.52, 1.52, 1.52], "H188–H189": [0.74, 0.74, 0.75, 1.22, 2.8, 3.25, 3.46]}}}, "hydrogen's_vibrations_in_r²SCAN": {"moving_atoms_with_all_others_held": ["H188", "H189"], "harmonic_modes_per_cm": {"start": [318, 366, 382, 480, 505, 4337], "top": ["1241i", 543, 782, 837, 953, 1564], "end": [481, 554, 570, 627, 2061, 2159], "H₂ in the gas": [4437]}, "zero_point_energy_to_add_eV": {"barrier": {"H": -0.106, "D": -0.075}, "top_over_H₂_in_the_gas": {"H": 0.02, "D": 0.01}, "reverse_barrier": {"H": -0.11, "D": -0.078}, "reaction_energy": {"H": 0.004, "D": 0.003}}}, "rates": {"about": "Estimates as (kT/h) exp(−barrier/kT), with any zero-point term above, and with no entropy or tunnelling. They are for atoms that already lie as at that end, so the supply of a reactant isn't in them. A barrier under 0.15 eV has none, nor has a path with no top between its ends, or an end that is held or that lies over a dip. The isotope ratio is from the harmonic partition functions of the modes above. An error of 0.1 eV is a factor of 18 at 125 °C, and of 6 at 400 °C.", "forward at 125 °C": {"log10_per_second": {"HSE06": 1.2, "HISS": -1.2, "LC-ωPBE": -3.1, "r²SCAN": 2.1, "r²SCAN+rVV10": 2.2, "RPBE": 3.0}, "spread_in_decades": 6.1, "rate_over_that_with_D_for_every_moving_H": 4.1}, "forward at 400 °C": {"log10_per_second": {"HSE06": 6.2, "HISS": 4.8, "LC-ωPBE": 3.7, "r²SCAN": 6.8, "r²SCAN+rVV10": 6.8, "RPBE": 7.3}, "spread_in_decades": 3.6, "rate_over_that_with_D_for_every_moving_H": 2.7}, "reverse at 125 °C": {"log10_per_second": {"HSE06": 2.2, "HISS": -0.8, "LC-ωPBE": -6.2, "r²SCAN": 3.3, "r²SCAN+rVV10": 3.8, "RPBE": 5.1}, "spread_in_decades": 11.3, "rate_over_that_with_D_for_every_moving_H": 3.0}, "reverse at 400 °C": {"log10_per_second": {"HSE06": 6.8, "HISS": 5.1, "LC-ωPBE": 1.8, "r²SCAN": 7.5, "r²SCAN+rVV10": 7.8, "RPBE": 8.5}, "spread_in_decades": 6.7, "rate_over_that_with_D_for_every_moving_H": 2.0}}, "electrons_in_HSE06": {"gap of Ge, eV": 0.67, "start": {"iao_charges": {"H188": 0.03, "H189": -0.02, "Ge90": 0.07}, "hirshfeld_spins": {"Ge90": 0.5}, "localised orbitals over the valence edge of Ge": [{"eV": -0.37, "spin": "up", "filling": 1.0, "largest_shares": {"Ge90": 0.32, "Ge76": 0.06}}, {"eV": 0.78, "spin": "down", "filling": 0.0, "largest_shares": {"Ge90": 0.24, "Ge76": 0.05, "Ge74": 0.04, "Ge67": 0.04}}]}, "top": {"iao_charges": {"H188": 0.0, "H189": 0.0, "Ge90": 0.1}, "hirshfeld_spins": {"Ge90": 0.15, "Ge75": 0.14, "H189": 0.14, "Ge108": 0.07}, "localised orbitals over the valence edge of Ge": [{"eV": -0.32, "spin": "up", "filling": 1.0, "largest_shares": {"Ge75": 0.14, "H189": 0.11, "Ge90": 0.09, "Ge108": 0.05}}, {"eV": 0.41, "spin": "down", "filling": 0.0, "largest_shares": {"H189": 0.13, "Ge75": 0.11, "Ge90": 0.09, "Ge108": 0.06}}]}, "end": {"iao_charges": {"H188": -0.02, "H189": -0.02, "Ge90": 0.12}, "hirshfeld_spins": {"Ge108": 0.51, "O165": 0.12, "O130": 0.09, "O135": 0.08}}}, "ends_in_HSE06": {"start": [{"atom": "H188", "bonds_angstrom": {"H189": 0.746}}, {"atom": "H189", "bonds_angstrom": {"H188": 0.746}}, {"atom": "Ge90", "bonds_angstrom": {"Ge76": 2.415, "Ge74": 2.432, "Ge80": 2.454}, "bond_angles_degrees": [109.4, 109.6, 113.2]}], "end": [{"atom": "H188", "bonds_angstrom": {"Ge90": 1.52}}, {"atom": "H189", "bonds_angstrom": {"Ge86": 1.531}}, {"atom": "Ge90", "bonds_angstrom": {"H188": 1.52, "Ge74": 2.431, "Ge76": 2.432, "Ge80": 2.434}, "bond_angles_degrees": [102.2, 108.2, 108.8, 111.8, 112.1, 113.8]}]}, "near_atoms_in_HSE06_angstrom": {"start": {"H189": [-0.59, 0.26, 0.85], "H188": [-0.47, -0.46, 0.7], "Ge86": [1.77, 0.62, -1.02], "Ge90": [-2.25, 0.48, -1.19], "O129": [-0.41, -2.49, 0.33], "Ge80": [-0.23, 1.68, -1.92], "Ge108": [2.04, 1.03, 1.43], "O135": [0.7, 1.59, 2.41], "Ge73": [1.84, -1.67, -2.0], "Ge87": [-0.19, -2.88, -1.39], "O147": [0.7, -1.81, 2.75], "O187": [-1.65, 0.22, 3.16], "Ge74": [-2.22, -1.78, -2.09], "O130": [2.9, -0.42, 2.0], "Ge123": [-0.1, -3.11, 1.91], "Ge102": [-0.63, 1.59, 3.51], "O166": [-3.48, -1.29, 1.7], "Ge116": [-3.32, 0.09, 2.73], "O148": [-3.83, 1.38, 1.67], "Ge75": [3.82, 1.69, -1.83], "O140": [-1.69, -3.43, 2.55], "O158": [3.03, -3.38, 0.38], "Ge76": [-4.3, 1.59, -1.83], "Ge106": [4.63, -0.49, 2.2]}, "top, those over 0.1 Å from the start": {"H189": [0.0, 0.0, 0.0], "H188": [-1.2, 0.16, 0.11], "Ge86": [1.49, 0.5, -0.85], "Ge90": [-2.13, 0.46, -1.21], "Ge80": [-0.23, 1.75, -2.05], "O187": [-1.63, 0.22, 2.95], "Ge75": [3.72, 1.62, -1.76], "Ge76": [-4.27, 1.55, -1.72]}, "end, those over 0.1 Å from the start": {"H189": [1.6, 0.11, 0.21], "H188": [-1.88, 0.3, 0.3], "Ge86": [1.75, 0.33, -1.3], "Ge90": [-2.15, 0.36, -1.2], "O129": [-0.17, -2.31, 0.23], "Ge80": [-0.2, 1.57, -2.02], "Ge108": [2.27, 1.65, 1.98], "O135": [0.8, 1.82, 2.88], "Ge73": [1.85, -1.89, -2.25], "O147": [0.78, -1.73, 2.74], "O187": [-1.57, 0.37, 2.94], "Ge74": [-2.24, -1.9, -2.07], "O130": [3.01, 0.03, 2.14], "Ge123": [-0.05, -2.96, 1.82], "Ge102": [-0.7, 1.67, 3.7], "O166": [-3.49, -1.17, 1.64], "Ge116": [-3.28, 0.21, 2.67], "O148": [-3.86, 1.45, 1.6], "Ge75": [3.82, 1.52, -1.86], "O140": [-1.65, -3.3, 2.38], "O158": [3.0, -3.43, 0.3], "Ge76": [-4.23, 1.49, -1.77]}}, "other_routes_in_r²SCAN": ["Its top lies 0.16 eV over the given one's."], "run_times": ["r²SCAN relaxation in our DFT code (187 atoms): 116 s on 16 vCPUs (AMD EPYC).", "r²SCAN single point with a search for lower states in our DFT code, 5 runs (186 to 188 atoms): 158 to 1,829 s each on 16 vCPUs (AMD EPYC, AMD EPYC 9755, Intel Xeon).", "sketches of the reaction's routes from a model of springs: 3 s on 2 vCPUs (Intel Xeon).", "searches for saddles and their ends with a learned potential, and not DFT (188 atoms): 46 s on one shared H100.", "r²SCAN single point in our DFT code, 3 runs (188 atoms): 111 to 184 s each on 16 vCPUs (AMD EPYC, Intel Xeon Platinum 8488C).", "r²SCAN relaxation of a reaction's end in our DFT code, 7 runs (186 to 188 atoms): 241 to 869 s each on 16 vCPUs (AMD EPYC, AMD EPYC 9755, Intel Xeon).", "r²SCAN elastic band in our DFT code, 2 runs (188 atoms): 1,991 to 3,267 s each on 32 vCPUs (AMD EPYC, Intel Xeon).", "HSE06 relaxation in our DFT code (187 atoms): 456 s on 16 vCPUs (AMD EPYC).", "HSE06 single point with a search for lower states in our DFT code, 5 runs (186 to 188 atoms): 41 to 77 s each on one H100.", "HSE06 relaxation of a reaction's end in our DFT code, 2 runs (188 atoms): 558 to 646 s each on 32 vCPUs (AMD EPYC, Intel Xeon).", "HSE06 elastic band in our DFT code (188 atoms): 263 s on one H100.", "HSE06 relaxation of a reaction's end in our DFT code (186 atoms): 26 s on one H100.", "HISS single point with a search for lower states in our DFT code, 4 runs (186 to 188 atoms): 56 to 97 s each on one H100.", "HISS single point with a search for lower states in our DFT code (187 atoms): 71 s on one H200.", "RPBE single point with a search for lower states in our DFT code, 5 runs (186 to 188 atoms): 281 to 699 s each on 16 vCPUs (AMD EPYC 9755, Intel Xeon, Intel Xeon 6975P-C).", "r²SCAN+rVV10 single point with a search for lower states in our DFT code, 5 runs (186 to 188 atoms): 275 to 1,481 s each on 16 vCPUs (Intel Xeon, Intel Xeon Platinum 8488C).", "LC-ωPBE single point with a search for lower states in our DFT code, 5 runs (186 to 188 atoms): 86 to 170 s each on one H100.", "r²SCAN displacements of hydrogen in our DFT code, 3 runs (188 atoms): 830 to 1,563 s each on 16 vCPUs (AMD EPYC, Intel Xeon)."]}